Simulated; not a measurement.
{"material": "amorphous Nb₅₄Ti₄₆ oxide", "family": "optical oxide films and glasses", "design": {"base": "Ti", "second": "Nb", "second_percent": 54, "third": null, "third_percent": 0, "fourth": null, "fourth_percent": 0}, "nominal_atomic_percent": {"Nb": 16.51, "O": 69.42, "Ti": 14.07}, "method": "One cell of this glass, which learned potentials quenched from the melt and DFT then relaxed. One cell's values scatter about the glass's. Springs kept the hot anions from pairing. So fast a quench leaves more disorder than a real glass has, and the composition may really crystallise or unmix. VASP then calculated the cells in r²SCAN+rVV10 at one k-point, without spin. A cell counts as relaxed if no force is over 0.15 eV/Å. A learned potential proposes how the ions follow a strain or a field, and directions in which it slides are pinned. That can leave one cell's modulus a fifth too high. The moduli are Voigt's averages, an upper bound. Neighbours are counted within 1.32 times the cation's usual distance to its three nearest anions, and their means are over the cations. The mean bond length averages each kind of bond's median. The formation energy is from the elements' crystals and molecules, whose runs had their own cutoff and k-meshes, with no correction. The electrons' responses are plain r²SCAN's. The spectrum is of independent electrons on a finer mesh, with the empty bands raised by HSE06's shift. Tauc's line is fitted where α is 30,000 to 200,000 per cm, and no gap is given where it ends well below the cells' lowest transitions. The index is at 633 nm, from ε∞ in a finite field, with that spectrum's dispersion.", "check_against_measurements": {"summary": "Against measurements on dense films and bulk glasses of oxides and oxynitrides, this method's mean error, and its root-mean-square error in a change, were: density 1% low and 5% (45 cases); Young's modulus 18% low and 21% (29 cases); index 1% high and 3% (34 cases); dielectric constant κ 3% low and 37% (76 cases); Tauc gap 13% low and 23% (31 cases, and 1 with no value). Over amorphous materials of all sorts, they were 1% high and 2% for 50 bond lengths, and 1% high and 13% for 53 coordination numbers. No formation energy or thermal conductivity was compared.", "properties": {"density": {"bar": "met", "least_change_taken_as_resolved": "12%"}, "Young's modulus": {"bar": "missed, with an error in a change of 21% (23% among films), against a bar of 11% and 64% for predicting no change", "least_change_taken_as_resolved": "26%"}, "refractive index": {"bar": "missed, with an error in a change of 4.1% among films, against a bar of 3.5% and 19% for predicting no change", "least_change_taken_as_resolved": "7%"}, "dielectric constant κ": {"bar": "missed, with an error in a change of 37% (45% among films), against a bar of 15% and 90% for predicting no change", "least_change_taken_as_resolved": "57%"}, "Tauc gap": {"bar": "missed, with an error in a change of 23%, against a bar of 9% and 39% for predicting no change", "least_change_taken_as_resolved": "26%"}, "mean bond length": {"bar": "missed, with an error in a change of 2.7% among films, against a bar of 2% and 22% for predicting no change", "least_change_taken_as_resolved": "4%"}, "mean coordination number": {"bar": "missed, with an error in a change of 13% (15% among films), against a bar of 10% and 69% for predicting no change", "least_change_taken_as_resolved": "17%"}}}, "atoms_in_the_cell": {"Nb": 16, "O": 68, "Ti": 14}, "density_g_per_cm3": 4.156, "youngs_modulus_gpa": 82.128, "mean_coordination": 5.5, "mean_bond_length_angstrom": 1.941, "formation_energy_ev_per_atom": -3.035, "static_dielectric_constant": 23.512, "refractive_index": 2.263, "tauc_gap_ev": 4.18, "bulk_modulus_gpa": 62.071, "shear_modulus_gpa": 32.094, "electronic_dielectric_constant": 4.839, "hse06_gap_between_levels_at_gamma_ev": 4.33, "failures": [], "structure_from_the_learned_potential": {"cubic_cell_side_angstrom": 10.894, "positions_angstrom": {"Nb": [[5.885, 7.51, 0.553], [3.951, 1.867, 7.293], [2.466, 7.429, 7.848], [2.805, 4.357, 9.257], [1.08, 9.906, 5.559], [9.35, 1.484, 6.075], [3.645, 6.626, 3.319], [6.202, 4.698, 4.952], [9.39, 6.513, 8.374], [6.311, 1.188, 4.809], [7.374, 9.684, 7.514], [2.204, 3.515, 1.952], [1.584, 3.682, 6.592], [1.154, 9.137, 10.251], [7.376, 4.383, 1.341], [0.473, 1.202, 8.585]], "O": [[3.31, 6.165, 9.058], [2.103, 2.202, 8.421], [0.991, 8.205, 6.214], [10.375, 6.849, 3.985], [4.72, 5.695, 4.611], [2.936, 8.929, 9.46], [0.357, 9.455, 3.727], [5.85, 10.239, 4.374], [2.15, 4.217, 0.136], [8.177, 0.904, 4.198], [7.748, 10.053, 2.382], [10.309, 2.283, 4.583], [4.211, 6.776, 1.607], [4.73, 0.608, 5.965], [3.905, 0.291, 8.336], [5.673, 2.456, 7.659], [8.87, 4.039, 0.019], [10.438, 2.039, 10.005], [10.115, 9.31, 10.392], [4.26, 3.07, 9.826], [10.304, 6.171, 6.774], [2.797, 10.11, 4.852], [3.627, 8.535, 6.902], [7.828, 5.762, 4.775], [1.951, 7.284, 3.767], [10.074, 6.158, 10.066], [5.198, 8.133, 9.926], [9.911, 0.471, 2.398], [10.844, 2.568, 7.012], [8.855, 5.632, 1.982], [7.637, 8.259, 0.137], [6.566, 4.292, 2.962], [8.73, 2.711, 2.168], [6.104, 8.912, 6.563], [6.722, 2.631, 0.573], [3.477, 3.909, 7.397], [1.491, 1.989, 2.768], [1.266, 0.055, 9.925], [2.203, 6.078, 6.552], [2.557, 2.264, 5.862], [7.522, 0.395, 6.43], [2.794, 4.824, 3.079], [8.216, 8.605, 4.36], [6.135, 1.379, 2.895], [1.491, 8.865, 1.164], [7.985, 2.952, 6.096], [8.182, 5.165, 8.282], [0.571, 6.427, 1.466], [9.658, 8.533, 2.112], [10.057, 10.634, 5.378], [1.221, 10.841, 7.148], [0.847, 4.567, 5.104], [3.869, 2.67, 1.573], [5.449, 9.082, 1.603], [1.16, 4.532, 8.396], [5.503, 2.902, 4.963], [9.669, 0.577, 7.786], [7.915, 2.419, 8.892], [8.244, 0.51, 0.334], [6.877, 7.212, 2.611], [6.378, 5.595, 0.34], [4.646, 0.302, 10.893], [0.174, 3.783, 1.743], [8.543, 8.207, 8.035], [6.411, 10.214, 8.962], [6.143, 4.872, 6.79], [0.82, 7.799, 8.792], [4.625, 8.194, 4.087]], "Ti": [[10.258, 5.248, 0.826], [9.401, 9.977, 3.642], [8.769, 9.517, 0.664], [4.412, 9.511, 5.481], [10.52, 2.186, 2.824], [7.188, 3.572, 7.634], [8.678, 2.234, 10.437], [4.922, 2.088, 0.265], [7.791, 1.126, 2.166], [0.555, 7.92, 2.496], [8.509, 6.914, 3.607], [4.565, 10.023, 9.544], [6.341, 8.914, 3.134], [0.596, 6.372, 5.394]]}}, "structure_relaxed_by_dft": {"cubic_cell_side_angstrom": 10.904, "positions_angstrom": {"Nb": [[5.881, 7.525, 0.575], [3.962, 1.893, 7.334], [2.455, 7.432, 7.828], [2.774, 4.346, 9.252], [1.09, 9.91, 5.561], [9.36, 1.496, 6.069], [3.644, 6.634, 3.345], [6.195, 4.733, 4.989], [9.461, 6.533, 8.377], [6.306, 1.197, 4.849], [7.397, 9.671, 7.5], [2.212, 3.503, 1.946], [1.597, 3.692, 6.562], [1.132, 9.129, 10.239], [7.356, 4.384, 1.367], [0.475, 1.206, 8.572]], "O": [[3.279, 6.162, 9.037], [2.112, 2.219, 8.442], [1.015, 8.203, 6.212], [10.372, 6.854, 3.984], [4.699, 5.722, 4.666], [2.904, 8.933, 9.44], [0.345, 9.446, 3.754], [5.863, 10.264, 4.387], [2.153, 4.204, 0.123], [8.181, 0.921, 4.212], [7.753, 10.079, 2.394], [10.316, 2.299, 4.569], [4.214, 6.828, 1.636], [4.744, 0.601, 5.997], [3.893, 0.299, 8.353], [5.706, 2.46, 7.646], [8.859, 4.045, 0.042], [10.448, 2.04, 10.01], [10.105, 9.328, 10.391], [4.241, 3.01, 9.76], [10.355, 6.162, 6.768], [2.809, 10.133, 4.861], [3.643, 8.548, 6.913], [7.831, 5.792, 4.797], [1.943, 7.287, 3.774], [10.097, 6.179, 10.106], [5.173, 8.13, 9.953], [9.914, 0.47, 2.402], [10.878, 2.557, 6.994], [8.848, 5.628, 1.999], [7.627, 8.285, 0.145], [6.575, 4.314, 3.005], [8.73, 2.703, 2.16], [6.134, 8.895, 6.538], [6.7, 2.641, 0.585], [3.478, 3.921, 7.392], [1.5, 1.978, 2.78], [1.25, 0.042, 9.909], [2.22, 6.067, 6.529], [2.572, 2.248, 5.876], [7.531, 0.395, 6.435], [2.837, 4.825, 3.046], [8.24, 8.628, 4.371], [6.129, 1.396, 2.93], [1.476, 8.849, 1.145], [8.023, 2.961, 6.134], [8.256, 5.178, 8.29], [0.56, 6.402, 1.518], [9.657, 8.552, 2.117], [10.07, 10.645, 5.395], [1.208, 10.837, 7.163], [0.89, 4.572, 5.055], [3.847, 2.629, 1.509], [5.456, 9.115, 1.617], [1.14, 4.523, 8.372], [5.52, 2.926, 5.0], [9.672, 0.602, 7.793], [7.927, 2.427, 8.92], [8.241, 0.522, 0.347], [6.887, 7.24, 2.611], [6.359, 5.602, 0.373], [4.665, 0.268, 10.882], [0.184, 3.763, 1.726], [8.587, 8.201, 8.018], [6.408, 10.194, 8.934], [6.169, 4.893, 6.827], [0.792, 7.789, 8.777], [4.63, 8.221, 4.09]], "Ti": [[10.255, 5.248, 0.828], [9.398, 9.988, 3.665], [8.77, 9.538, 0.672], [4.427, 9.545, 5.499], [10.54, 2.176, 2.814], [7.218, 3.591, 7.668], [8.702, 2.238, 10.467], [4.92, 2.061, 0.211], [7.774, 1.132, 2.192], [0.545, 7.93, 2.489], [8.513, 6.912, 3.606], [4.561, 10.004, 9.523], [6.329, 8.927, 3.152], [0.613, 6.381, 5.373]]}}, "run_times": ["melt and quench on the learned potential PET-MAD-S 1.6 (with VASP's single points, to correct its pressure), 6 runs (98 to 102 atoms): 5,476 to 7,797 s each on 4 vCPUs (AMD EPYC, Intel Xeon).", "r²SCAN+rVV10 relaxation in VASP, 6 runs (98 to 102 atoms): 540 to 2,564 s each on 16 vCPUs (AMD EPYC, Intel Xeon).", "r²SCAN response to a field in VASP, 4 runs (98 atoms): 2,027 to 3,340 s each on 16 vCPUs (AMD EPYC).", "r²SCAN+rVV10 force constants in VASP, 4 runs (98 atoms): 759 to 952 s each on 16 vCPUs (AMD EPYC).", "r²SCAN+rVV10 elastic constants in VASP, 6 runs (98 to 102 atoms): 1,088 to 1,974 s each on 16 vCPUs (AMD EPYC).", "HSE06 levels in VASP, 4 runs (98 atoms): 229 to 418 s each on 16 vCPUs (AMD EPYC, Intel Xeon).", "r²SCAN optical spectrum in VASP, 4 runs (98 atoms): 563 to 1,030 s each on 16 vCPUs (AMD EPYC, Intel Xeon)."]}